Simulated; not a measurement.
{"material": "amorphous Ti₄₃Nb₃₈Ge₁₉ oxide", "family": "optical oxide films and glasses", "design": {"base": "Ti", "second": "Nb", "second_percent": 38, "third": "Ge", "third_percent": 19, "fourth": null, "fourth_percent": 0}, "nominal_atomic_percent": {"Ge": 5.96, "Nb": 11.91, "O": 68.65, "Ti": 13.48}, "method": "One cell of this glass, which learned potentials quenched from the melt and DFT then relaxed. One cell's values scatter about the glass's. Springs kept the hot anions from pairing. So fast a quench leaves more disorder than a real glass has, and the composition may really crystallise or unmix. VASP then calculated the cells in r²SCAN+rVV10 at one k-point, without spin. A cell counts as relaxed if no force is over 0.15 eV/Å. A learned potential proposes how the ions follow a strain or a field, and directions in which it slides are pinned. That can leave one cell's modulus a fifth too high. The moduli are Voigt's averages, an upper bound. Neighbours are counted within 1.32 times the cation's usual distance to its three nearest anions, and their means are over the cations. The mean bond length averages each kind of bond's median. The formation energy is from the elements' crystals and molecules, whose runs had their own cutoff and k-meshes, with no correction. The electrons' responses are plain r²SCAN's. The spectrum is of independent electrons on a finer mesh, with the empty bands raised by HSE06's shift. Tauc's line is fitted where α is 30,000 to 200,000 per cm, and no gap is given where it ends well below the cells' lowest transitions. The index is at 633 nm, from ε∞ in a finite field, with that spectrum's dispersion.", "check_against_measurements": {"summary": "Against measurements on dense films and bulk glasses of oxides and oxynitrides, this method's mean error, and its root-mean-square error in a change, were: density 1% low and 5% (45 cases); Young's modulus 18% low and 21% (29 cases); index 1% high and 3% (34 cases); dielectric constant κ 3% low and 37% (76 cases); Tauc gap 13% low and 23% (31 cases, and 1 with no value). Over amorphous materials of all sorts, they were 1% high and 2% for 50 bond lengths, and 1% high and 13% for 53 coordination numbers. No formation energy or thermal conductivity was compared.", "properties": {"density": {"bar": "met", "least_change_taken_as_resolved": "12%"}, "Young's modulus": {"bar": "missed, with an error in a change of 21% (23% among films), against a bar of 11% and 64% for predicting no change", "least_change_taken_as_resolved": "26%"}, "refractive index": {"bar": "missed, with an error in a change of 4.1% among films, against a bar of 3.5% and 19% for predicting no change", "least_change_taken_as_resolved": "7%"}, "dielectric constant κ": {"bar": "missed, with an error in a change of 37% (45% among films), against a bar of 15% and 90% for predicting no change", "least_change_taken_as_resolved": "57%"}, "Tauc gap": {"bar": "missed, with an error in a change of 23%, against a bar of 9% and 39% for predicting no change", "least_change_taken_as_resolved": "26%"}, "mean bond length": {"bar": "missed, with an error in a change of 2.7% among films, against a bar of 2% and 22% for predicting no change", "least_change_taken_as_resolved": "4%"}, "mean coordination number": {"bar": "missed, with an error in a change of 13% (15% among films), against a bar of 10% and 69% for predicting no change", "least_change_taken_as_resolved": "17%"}}}, "atoms_in_the_cell": {"Ge": 6, "Nb": 12, "O": 70, "Ti": 14}, "density_g_per_cm3": 4.295, "youngs_modulus_gpa": 86.695, "mean_coordination": 5.344, "mean_bond_length_angstrom": 1.933, "formation_energy_ev_per_atom": -2.814, "static_dielectric_constant": 20.97, "refractive_index": 2.205, "tauc_gap_ev": 4.086, "bulk_modulus_gpa": 74.954, "shear_modulus_gpa": 33.16, "electronic_dielectric_constant": 4.608, "hse06_gap_between_levels_at_gamma_ev": 3.791, "failures": [], "structure_from_the_learned_potential": {"cubic_cell_side_angstrom": 10.898, "positions_angstrom": {"Ge": [[10.091, 10.725, 4.901], [2.321, 8.121, 3.953], [4.072, 0.908, 2.189], [2.087, 10.102, 6.331], [6.697, 8.151, 0.369], [8.489, 9.621, 9.556]], "Nb": [[4.259, 1.339, 7.578], [6.949, 3.604, 5.701], [3.197, 4.243, 5.54], [1.335, 4.985, 2.566], [8.99, 8.848, 2.825], [1.266, 8.3, 1.032], [1.247, 1.85, 4.018], [0.238, 2.463, 0.466], [6.821, 0.799, 4.036], [8.91, 3.536, 8.696], [1.262, 3.272, 8.144], [5.012, 6.706, 4.451]], "O": [[1.394, 3.117, 5.336], [2.776, 4.813, 1.086], [10.639, 4.753, 3.526], [5.441, 9.076, 10.371], [10.158, 10.042, 9.577], [1.912, 8.547, 5.577], [9.351, 0.043, 6.431], [1.407, 9.843, 7.881], [1.025, 2.873, 2.424], [8.354, 1.863, 8.295], [1.989, 9.115, 10.344], [8.321, 10.456, 3.836], [10.369, 1.242, 3.848], [10.23, 9.061, 1.516], [8.081, 8.048, 10.202], [7.697, 9.769, 8.035], [7.869, 2.023, 5.454], [4.219, 2.648, 1.782], [3.633, 6.275, 5.892], [5.327, 0.14, 3.161], [5.194, 4.632, 4.971], [2.713, 0.865, 3.286], [0.565, 6.567, 1.641], [2.08, 4.042, 9.65], [10.732, 2.635, 9.472], [6.448, 0.04, 5.747], [2.152, 1.728, 7.809], [3.879, 10.753, 9.076], [9.941, 7.887, 7.974], [5.93, 0.678, 8.314], [4.886, 5.801, 2.704], [1.635, 9.151, 2.714], [0.08, 7.549, 10.437], [9.855, 5.437, 9.305], [3.007, 7.489, 1.289], [5.888, 2.568, 4.043], [4.167, 2.534, 9.233], [1.916, 6.411, 3.745], [4.249, 0.138, 0.671], [8.997, 7.063, 3.264], [1.356, 6.911, 8.097], [7.649, 1.51, 2.316], [10.298, 9.113, 4.293], [4.065, 8.269, 3.914], [8.01, 4.284, 7.086], [8.587, 3.277, 10.852], [5.8, 2.895, 7.276], [3.599, 6.85, 9.801], [3.78, 8.286, 7.801], [10.472, 3.961, 7.445], [6.564, 7.261, 4.936], [7.847, 4.687, 4.439], [2.188, 4.706, 7.155], [3.81, 2.617, 6.059], [7.562, 10.73, 10.634], [0.109, 4.392, 0.803], [6.006, 6.543, 0.445], [2.01, 1.895, 0.253], [7.154, 4.483, 9.367], [6.239, 1.851, 10.833], [6.575, 4.035, 1.872], [4.867, 4.457, 10.658], [3.649, 10.876, 6.392], [7.243, 8.789, 1.886], [1.007, 0.236, 5.391], [10.103, 6.194, 5.904], [9.946, 1.16, 0.861], [3.0, 4.109, 3.641], [8.536, 5.874, 0.859], [4.662, 5.296, 8.007]], "Ti": [[7.163, 4.798, 0.387], [5.596, 0.309, 10.208], [10.582, 6.244, 7.646], [9.345, 5.685, 4.378], [3.314, 3.271, 10.85], [10.183, 5.956, 0.141], [3.229, 6.544, 7.855], [3.714, 9.008, 9.469], [5.105, 3.906, 2.955], [5.44, 3.972, 8.814], [7.996, 1.571, 0.632], [7.674, 0.404, 7.089], [4.057, 6.179, 0.551], [0.381, 8.759, 8.898]]}}, "structure_relaxed_by_dft": {"cubic_cell_side_angstrom": 10.89, "positions_angstrom": {"Ge": [[10.082, 10.814, 4.858], [2.355, 8.097, 3.896], [4.047, 0.938, 2.208], [2.117, 10.14, 6.238], [6.724, 8.167, 0.422], [8.527, 9.633, 9.592]], "Nb": [[4.258, 1.319, 7.609], [6.893, 3.586, 5.716], [3.128, 4.31, 5.608], [1.285, 4.96, 2.527], [9.039, 8.844, 2.847], [1.246, 8.3, 1.014], [1.284, 2.005, 4.075], [0.179, 2.456, 0.46], [6.804, 0.768, 4.045], [8.91, 3.447, 8.678], [1.178, 3.182, 7.9], [5.009, 6.673, 4.432]], "O": [[1.346, 3.065, 5.655], [2.734, 4.812, 1.076], [10.628, 4.758, 3.583], [5.475, 9.077, 10.394], [10.189, 10.109, 9.609], [1.954, 8.565, 5.517], [9.372, 0.075, 6.424], [1.404, 9.904, 7.786], [0.918, 2.89, 2.388], [8.298, 1.784, 8.372], [1.993, 9.113, 10.299], [8.396, 10.508, 3.815], [10.387, 1.404, 3.887], [10.238, 9.055, 1.493], [8.121, 8.058, 10.252], [7.747, 9.723, 8.055], [7.799, 1.983, 5.467], [4.24, 2.671, 1.811], [3.65, 6.323, 5.91], [5.261, 0.14, 3.218], [5.134, 4.622, 4.936], [2.659, 0.943, 3.288], [0.54, 6.585, 1.63], [2.08, 3.995, 9.495], [10.773, 2.656, 9.439], [6.512, 10.785, 5.719], [2.142, 1.643, 7.877], [3.874, 10.726, 9.094], [9.948, 8.019, 7.971], [5.926, 0.578, 8.303], [4.782, 5.712, 2.669], [1.673, 9.158, 2.673], [0.094, 7.56, 10.383], [9.967, 5.386, 9.168], [3.001, 7.473, 1.248], [5.839, 2.533, 4.087], [4.191, 2.47, 9.264], [1.986, 6.37, 3.711], [4.265, 0.156, 0.693], [9.054, 7.049, 3.299], [1.398, 7.089, 8.114], [7.559, 1.481, 2.306], [10.345, 9.175, 4.275], [4.108, 8.244, 3.852], [7.926, 4.272, 7.097], [8.662, 3.262, 10.844], [5.806, 2.792, 7.313], [3.648, 6.832, 9.786], [3.823, 8.298, 7.814], [10.29, 3.543, 7.278], [6.596, 7.176, 4.876], [7.817, 4.631, 4.432], [2.032, 4.859, 7.147], [3.763, 2.733, 6.209], [7.556, 10.732, 10.651], [0.131, 4.424, 0.751], [6.038, 6.541, 0.497], [1.967, 1.922, 0.256], [7.155, 4.468, 9.387], [6.27, 1.902, 10.751], [6.66, 4.019, 1.873], [4.834, 4.465, 10.637], [3.689, 0.015, 6.34], [7.25, 8.794, 1.957], [1.036, 0.311, 5.331], [10.085, 6.14, 5.963], [9.908, 1.125, 0.859], [2.707, 3.923, 3.762], [8.582, 5.874, 0.791], [4.567, 5.153, 7.961]], "Ti": [[7.182, 4.823, 0.369], [5.593, 0.327, 10.204], [10.606, 6.428, 7.668], [9.307, 5.662, 4.425], [3.183, 3.316, 10.72], [10.219, 5.962, 0.06], [3.233, 6.551, 7.89], [3.761, 8.966, 9.491], [5.19, 3.855, 2.908], [5.439, 3.918, 8.835], [7.98, 1.579, 0.631], [7.676, 0.342, 7.082], [4.072, 6.142, 0.605], [0.469, 8.885, 8.899]]}}, "run_times": ["melt and quench on the learned potential PET-MAD-S 1.6 (with VASP's single points, to correct its pressure), 6 runs (99 to 102 atoms): 8,133 to 9,886 s each on 4 vCPUs (AMD EPYC).", "r²SCAN+rVV10 relaxation in VASP, 6 runs (99 to 102 atoms): 585 to 2,687 s each on 16 vCPUs (AMD EPYC).", "r²SCAN response to a field in VASP, 4 runs (99 to 102 atoms): 1,960 to 4,934 s each on 16 vCPUs (AMD EPYC, Intel Xeon).", "r²SCAN response to a field in VASP (again, by damped steps, as the Born charges had missed their sum rule) (99 atoms): 5,835 s on 16 vCPUs (AMD EPYC).", "r²SCAN+rVV10 force constants in VASP, 4 runs (99 to 102 atoms): 1,033 to 2,098 s each on 16 vCPUs (AMD EPYC, Intel Xeon).", "r²SCAN+rVV10 elastic constants in VASP, 6 runs (99 to 102 atoms): 2,124 to 3,915 s each on 16 vCPUs (AMD EPYC, Intel Xeon).", "HSE06 levels in VASP, 4 runs (99 to 102 atoms): 323 to 449 s each on 16 vCPUs (AMD EPYC, Intel Xeon).", "r²SCAN optical spectrum in VASP, 4 runs (99 to 102 atoms): 631 to 1,156 s each on 16 vCPUs (AMD EPYC, Intel Xeon)."]}